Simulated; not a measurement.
{"formula": "CsAu(SO4)2", "space_group": "P2_1/c", "property": "electric field gradients and quadrupole couplings", "method": {"name": "r²SCAN", "program": "dft", "known_error": "These runs use's own PAW data, which differ from the ground state's."}, "notes": ["The gradients are for atoms at rest. Vzz is the tensor's principal value of largest size. A coupling is the size of eQVzz/h, for the isotope's tabulated quadrupole moment Q (Stone, IAEA, INDC(NDS)-0833, 2021). A site's number counts its element's sites in the structure's order.", "Spin–orbit coupling is left out, which can move the gradients at and beside Au. In our tests it moved some heavy elements' by next to nothing, and Bi's in Bi₂Se₃ by over half.", "The remaining notes are on the crystal's structure and ground state.", "In our tests on compounds of Rh, Ir, Pd, Pt or Au with oxygen or a halogen, the gap in r²SCAN was typically 30 to 50% narrower than HSE06's, which may itself be too wide."], "caution": "Some of these results are doubtful; see the notes after them.", "values": {"sites": {"Cs": {"Vzz_1e21_V_per_m2": 5.01, "asymmetry": 0.84, "isotope": "133Cs", "quadrupole_coupling_size_MHz": 0.416, "highest_NQR_line_MHz": 0.082}, "Au": {"Vzz_1e21_V_per_m2": 2.32, "asymmetry": 0.71, "Vzz_axis": "at 37° to its shortest bond (to O)", "isotope": "197Au", "quadrupole_coupling_size_MHz": 30.6, "highest_NQR_line_MHz": 16.5}, "S1": {"Vzz_1e21_V_per_m2": -6.09, "asymmetry": 0.54, "isotope": "33S", "quadrupole_coupling_size_MHz": 10.2, "highest_NQR_line_MHz": 5.36}, "S2": {"Vzz_1e21_V_per_m2": -5.59, "asymmetry": 0.58, "isotope": "33S", "quadrupole_coupling_size_MHz": 9.38, "highest_NQR_line_MHz": 4.95}, "O1": {"Vzz_1e21_V_per_m2": 11.9, "asymmetry": 0.22, "isotope": "17O", "quadrupole_coupling_size_MHz": 7.36, "highest_NQR_line_MHz": 2.19}, "O2": {"Vzz_1e21_V_per_m2": 14.5, "asymmetry": 0.93, "isotope": "17O", "quadrupole_coupling_size_MHz": 8.97, "highest_NQR_line_MHz": 2.4}, "O3": {"Vzz_1e21_V_per_m2": 11.7, "asymmetry": 0.15, "isotope": "17O", "quadrupole_coupling_size_MHz": 7.25, "highest_NQR_line_MHz": 2.16}, "O4": {"Vzz_1e21_V_per_m2": 15.0, "asymmetry": 0.99, "isotope": "17O", "quadrupole_coupling_size_MHz": 9.28, "highest_NQR_line_MHz": 2.46}, "O5": {"Vzz_1e21_V_per_m2": 14.9, "asymmetry": 0.79, "isotope": "17O", "quadrupole_coupling_size_MHz": 9.25, "highest_NQR_line_MHz": 2.53}, "O6": {"Vzz_1e21_V_per_m2": 12.0, "asymmetry": 0.11, "isotope": "17O", "quadrupole_coupling_size_MHz": 7.42, "highest_NQR_line_MHz": 2.22}, "O7": {"Vzz_1e21_V_per_m2": 15.2, "asymmetry": 0.88, "isotope": "17O", "quadrupole_coupling_size_MHz": 9.43, "highest_NQR_line_MHz": 2.54}, "O8": {"Vzz_1e21_V_per_m2": 11.9, "asymmetry": 0.15, "isotope": "17O", "quadrupole_coupling_size_MHz": 7.39, "highest_NQR_line_MHz": 2.21}}}, "structure": {"cell": {"a": 10.359, "b": 9.06, "c": 9.063, "beta": 111.15}, "sites": [["Cs", "4e", 0.2447, 0.1411, 0.3898], ["Au", "4e", 0.2892, 0.6451, 0.3672], ["S", "4e", 0.0988, 0.741, 0.5425], ["S", "4e", 0.4737, 0.5295, 0.6966], ["O", "4e", 0.041, 0.2383, 0.5658], ["O", "4e", 0.1185, 0.6404, 0.1715], ["O", "4e", 0.138, 0.597, 0.6096], ["O", "4e", 0.2019, 0.7057, 0.9653], ["O", "4e", 0.3701, 0.5059, 0.2514], ["O", "4e", 0.3884, 0.0971, 0.1327], ["O", "4e", 0.4551, 0.6472, 0.5677], ["O", "4e", 0.4597, 0.5975, 0.8339]], "relaxed_in": "r²SCAN", "starting_structure": "a measured one from the Crystallography Open Database"}, "ground_state": {"method": "r²SCAN", "program": "dft", "energy_above_hull_meV_per_atom": 0, "magnetic_order": "none"}, "notes_on_the_results": {"notes": ["By Löwdin's projections in the DFT code, Au's d orbitals hold 8.99 electrons, and dxy + dx²−y² − (dxz + dyz)/2 − dz² is +0.07, with z along the axis of Vzz. These counts move charge from anions to cations, so they compare only between sites with like neighbours, and to about 0.03 electron. A positive imbalance makes Vzz more positive, but uneven p orbitals, which aren't counted, often outweigh it.", "The gradient at Au is less sure than the known error says. Those of linear gold(I) were 11 to 38% too small, and those of square-planar gold(III) up to 1.9 mm/s off, most of all where the measured one is near zero.", "Where the asymmetry is near 1, Vzz's sign and axis say little."]}, "run_times": {"this_property": ["r²SCAN single point with electric field gradients (48 atoms, 48 k-points): 67 s on 4 vCPUs (Intel Xeon).", "r²SCAN single point (48 atoms, 48 k-points): 43 s on 16 vCPUs (AMD EPYC).", "Together these used 16 vCPU-minutes."]}}